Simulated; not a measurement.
{"subject": "A step of wet etching: the Si–Si bond of SiH(SiH₃)(OH)–SiH₃, attacked in water by peracetic acid with HF, as an oxidant, with 3 further water molecules", "context": "The cluster is a free molecule that stands for one site of silicon, with no lattice to hold it. The etchant is met in mixtures of HF, H₂O₂ and acetic acid. Clusters and etchants are crossed systematically, so this needn't be a workable etch, and one step's rate isn't a film's etch rate.", "cluster_smiles": "O[SiH:1]([SiH3])[SiH3:2]", "etchant_smiles": "[OH:3][O:4]C(C)=O.F", "numbered_atoms": "1 is the centre, 2 leaves it, and 3 or an atom like it attacks, and parts from 4. Protons on N, O, S and halogens are free to move, so the names are of the starting forms.", "total_charge": 0, "method": {"search": "A learned potential (OrbMol-v2), with a correction for the solvent that we fitted to DFT, searched at random for the complexes, intermediates and saddles, with protons passing directly or by way of the other molecules. It kept only paths on which the named etchant breaks the named bond, though a water may bind the centre too, and which leave the cluster's other bonds whole. So an attack by another of the molecules, on another bond or on a capping group may be faster. Most of that search ran on a quicker network that we taught to copy the potential, which then refined the lowest. All structures are closed shells, so no path by way of radicals, or of the solid's own electrons and holes, was searched.", "structures_and_vibrations": "B3LYP-D4 in PySCF, in a C-PCM continuum of water with SMD's radii (but at least 2 Å for metals), then converged the lowest candidates, followed each saddle downhill to both its ends by relaxations in short steps, and gave the vibrations, by differences of its forces. Its basis is def2-SVP on H to F, and def2-TZVP on heavier atoms without the main groups' f functions, with diffuse functions on N, chalcogens and halogens. Every structure, vibration and energy here is from DFT or beyond. ", "energies": "Final energies are single points by PySCF, in the def2-TZVPD basis with density fitting, in SMD's continuum of water at 25 °C, with SMD18's radii for Br and I and at least 2 Å for each metal. Elements past Kr have def2's scalar-relativistic core potentials, and there is no other relativity, no spin–orbit coupling and no counterpoise correction. The second continuum is C-PCM, with 1.2 times the van der Waals radii (1.32 Å for H, and at least 2.4 Å for metals) and no surface tensions. The values in a vacuum are on the same structures. There most ions with two or more negative charges don't bind their last electrons, which only the basis holds in. CCSD(T) is a composite estimate of its basis limit in a vacuum, with ωB97M-V's solvation energy added: Hartree–Fock in quadruple zeta, MP2's correlation extrapolated from triple and quadruple zeta (both by PySCF), and Psi4's DLPNO-CCSD(T) less its local MP2 in triple zeta, with its normal cut-offs, but for a tight one on pairs and looser ones on triples. The bases are jun-cc-pV(n+d)Z for H, B to F and Al to Cl, cc-pwCVnZ for the d block, and aug-cc-pwCVnZ less its highest diffuse shell for the heavier p block, with core potentials from Cu on. The d block's outer cores and the heavier p block's d shells are correlated, and other cores are frozen. On 14 small reactions of ours, the local approximation was 0.014 eV (0.6% of their mean size) from canonical CCSD(T) on average, and at most 0.04 eV (3%), and bound every complex a little too weakly.", "charges_and_bond_orders": "Charges, Wiberg's bond orders (both in intrinsic atomic orbitals) and frontier levels are ωB97M-V's in SMD. Atoms are numbered by their lines in that point's own structure, and angles are in degrees.", "free_energies": "A free energy adds to each method's energy the zero-point and thermal terms of a rigid rotor and harmonic oscillator, with Grimme's free-rotor entropy for soft modes, at 1 mol/L. Each state is the lowest arrangement that was found for it, with no symmetry number or entropy of conformers, so values are for one bond. Changes of conformer and of hydrogen bonds, the moves of protons away from an intermediate's centre or within the reactants' and products' complexes, and a metal's uptake of water are all taken to be fast.", "barriers_and_rates": "The barrier is the largest rise in free energy along the path, from the separate reactants, their complex, or any intermediate that is reached before that rise's top. B3LYP-D4, with estimated thermal terms, judges which minima off the path are so reached. But where such a minimum seemed deep enough to raise the barrier, and its way in lay within about 30 kJ/mol of that top, ωB97M-V at 25 °C settles it for all methods. Every method's barrier is along the path that is lowest by ωB97M-V, which needn't be its own lowest. Rates are Eyring's, with no tunnelling or recrossing. The continuum is that of pure water at 25 °C at every temperature, which is a rough stand-in for a hot or concentrated bath, and its own entropy is counted in the energy. Bringing molecules together costs a gas's entropy here, so a barrier from the separate reactants probably grows too fast with temperature, by roughly 15 kJ/mol in 100 K, and these rates give no reliable activation energy."}, "known_errors": "These calculations missed their check against measurements, in every method. On 31 measured rates of molecules in water, ωB97M-V's barriers are 13 kJ/mol (17%) off on average, which is over a hundredfold in rate. It orders 49 of 53 clearly different pairs of molecules' rates rightly, but its differences are about as far off as the measured ones are large. Against 19 etch rates of Si, Ge and their compounds, each taken as one site's barrier, it's 27 kJ/mol (30%) off, and orders only 16 of 21 clear pairs rightly, so it doesn't predict selectivities. Its 22 activation energies are 30 kJ/mol (51%) too low on average. No molecule tested an oxidation, fluoride's attack on Si, or any bond of Si or Ge but Si–O, and nothing tested HfO₂, ZrO₂, a low-k film or any III–V compound but AlN. For Si–Si and Si–H bonds, ωB97M-V's barriers are 4 kJ/mol (5%) off on average against five etch rates of silicon, in baths with no oxidant. In our oxidations by peroxides, ωB97M-V is on average 14 kJ/mol (about 12% of the barrier) above CCSD(T) at 100 highest saddles whose O–O is over 1.7 Å, by up to 49, but on average level with it at 292 shorter ones. So a barrier with a long O–O is probably too high, and its choice between two mechanisms with unlike O–O lengths is unreliable. The products' complex is the lowest oxidised form that was found, which may lie further steps beyond the last saddle. In our own tests, three new searches in place of the one, with an earlier and less thorough way of following them up, moved 102 barriers by 4 kJ/mol (6%) on average, 13 of them by over 10, and by at most 26. Converging and vibrating the structures again in a triple-zeta basis on every atom moved 21 smaller cases' barriers by 1.2 kJ/mol (1.4%) on average, and by at most 4. The forces leave out the grid's response. Adding it, on a finer grid, moved 34 structures' free energies by 0.3 kJ/mol on average (0.4% of a typical barrier), and by at most 3.", "separate_reactants": {"about": "The zero of every level is the cluster alone at 1 mol/L, and the etchant together with its waters at 1 mol/L, each in the continuum. That leaves out the coming together of C₂H₄O₃ and HF from a dilute bath, whose free energy is +7 kJ/mol by ωB97M-V at 1 mol/L, from three waters round each.", "cluster": {"centre": "Si2", "centre's_charge": 0.7, "centre's_neighbours": [{"atoms": "Si2–Si4", "group": "SiH₃, which leaves", "length_ang": 2.355, "bond_order": 0.96, "charge": 0.35}, {"atoms": "Si2–O1", "group": "OH", "length_ang": 1.676, "bond_order": 0.74, "charge": -0.91, "hydrogen_bonds_accepted": 0, "angle_from_the_leaving_atom": 112}, {"atoms": "Si2–Si3", "group": "SiH₃", "length_ang": 2.355, "bond_order": 0.96, "charge": 0.35, "angle_from_the_leaving_atom": 110}, {"atoms": "Si2–H6", "group": "H", "length_ang": 1.486, "bond_order": 0.93, "charge": -0.14, "angle_from_the_leaving_atom": 109}], "highest_filled_eV": -9.28, "lowest_empty_eV": 0.769}, "etchant_with_its_waters": {"molecules": "C₂H₄O₃ + HF + 3 H₂O", "highest_filled_eV": -11.069}}, "mechanism": "oxidation in several steps", "lowest_path_found": [{"point": "the reactants' complex", "molecules": "C₂H₄O₃ + Si₃H₈O + HF + 3 H₂O", "free_energy_at_25_C_kJ_per_mol": {"ωB97M-V": 16.0, "PBE0-D3(BJ)": 11.5, "r²SCAN-D4": 12.2, "LC-ωPBE-D3(BJ)": 13.7, "ωB97M-V in C-PCM": 19.2}, "energy_without_thermal_terms_by_ωB97M-V_kJ_per_mol": -37.8, "centre": "Si2", "centre's_charge": 0.68, "centre's_neighbours": [{"atoms": "Si2–Si4", "group": "SiH₃, which leaves", "length_ang": 2.354, "bond_order": 0.97, "charge": 0.36}, {"atoms": "Si2–O1", "group": "OH", "length_ang": 1.677, "bond_order": 0.73, "charge": -0.88, "hydrogen_bonds_accepted": 1, "angle_from_the_leaving_atom": 111}, {"atoms": "Si2–Si3", "group": "SiH₃", "length_ang": 2.354, "bond_order": 0.96, "charge": 0.34, "angle_from_the_leaving_atom": 110}, {"atoms": "Si2–H15", "group": "H", "length_ang": 1.488, "bond_order": 0.92, "charge": -0.14, "angle_from_the_leaving_atom": 110}], "imaginary_modes_counted_as_real_per_cm": ["5i"]}, {"point": "saddle 1", "what": "Between the two ends of its descents, Si2–O5 forms and H22 moves from O5 to O12.", "unstable_mode_per_cm": "102i", "that_mode_mostly_changes": ["O5–H22", "Si2–O5", "O12–H22"], "free_energy_at_25_C_kJ_per_mol": {"ωB97M-V": 58.4, "PBE0-D3(BJ)": 55.3, "r²SCAN-D4": 52.6, "LC-ωPBE-D3(BJ)": 53.4, "ωB97M-V in C-PCM": 64.4}, "energy_without_thermal_terms_by_ωB97M-V_kJ_per_mol": 6.1, "centre": "Si2", "centre's_charge": 0.66, "centre's_neighbours": [{"atoms": "Si2–Si4", "group": "SiH₃, which leaves", "length_ang": 2.349, "bond_order": 0.97, "charge": 0.37}, {"atoms": "Si2–O1", "group": "OH", "length_ang": 1.816, "bond_order": 0.5, "charge": -0.82, "hydrogen_bonds_accepted": 1, "angle_from_the_leaving_atom": 96}, {"atoms": "Si2–Si3", "group": "SiH₃", "length_ang": 2.358, "bond_order": 0.96, "charge": 0.35, "angle_from_the_leaving_atom": 119}, {"atoms": "Si2–O5", "group": "O(O)", "length_ang": 2.082, "bond_order": 0.3, "charge": -0.46, "hydrogen_bonds_accepted": 1, "angle_from_the_leaving_atom": 87}, {"atoms": "Si2–H15", "group": "H", "length_ang": 1.481, "bond_order": 0.91, "charge": -0.15, "angle_from_the_leaving_atom": 119}], "other_changing_bonds": [{"atoms": "O5–H22", "length_ang": 1.338, "bond_order": 0.31}, {"atoms": "O12–H22", "length_ang": 1.106, "bond_order": 0.53}]}, {"point": "intermediate 1", "what": "an adduct", "molecules": "Si₃C₂H₁₁O₄⁻ + HF + H₃O⁺ + 2 H₂O", "free_energy_at_25_C_kJ_per_mol": {"ωB97M-V": 54.1, "PBE0-D3(BJ)": 52.9, "r²SCAN-D4": 48.9, "LC-ωPBE-D3(BJ)": 50.5, "ωB97M-V in C-PCM": 62.9}, "energy_without_thermal_terms_by_ωB97M-V_kJ_per_mol": 1.0, "centre": "Si2", "centre's_charge": 0.66, "centre's_neighbours": [{"atoms": "Si2–Si4", "group": "SiH₃, which leaves", "length_ang": 2.347, "bond_order": 0.96, "charge": 0.37}, {"atoms": "Si2–O1", "group": "OH", "length_ang": 1.862, "bond_order": 0.46, "charge": -0.81, "hydrogen_bonds_accepted": 1, "angle_from_the_leaving_atom": 97}, {"atoms": "Si2–Si3", "group": "SiH₃", "length_ang": 2.368, "bond_order": 0.95, "charge": 0.34, "angle_from_the_leaving_atom": 116}, {"atoms": "Si2–O5", "group": "O(O)", "length_ang": 1.961, "bond_order": 0.38, "charge": -0.5, "hydrogen_bonds_accepted": 1, "angle_from_the_leaving_atom": 93}, {"atoms": "Si2–H15", "group": "H", "length_ang": 1.485, "bond_order": 0.89, "charge": -0.15, "angle_from_the_leaving_atom": 120}]}, {"point": "saddle 2", "what": "Between the two ends of its descents, Si4–O5 forms, Si2–Si4 breaks, O5–O6 breaks and H26 moves from O12 to O9.", "unstable_mode_per_cm": "274i", "that_mode_mostly_changes": ["O5–O6", "Si4–O5", "Si2–O5"], "free_energy_at_25_C_kJ_per_mol": {"ωB97M-V": 81.9, "PBE0-D3(BJ)": 71.4, "r²SCAN-D4": 48.7, "LC-ωPBE-D3(BJ)": 93.3, "ωB97M-V in C-PCM": 85.9}, "energy_without_thermal_terms_by_ωB97M-V_kJ_per_mol": 22.1, "centre": "Si2", "centre's_charge": 0.82, "centre's_neighbours": [{"atoms": "Si2–Si4", "group": "SiH₃, which leaves", "length_ang": 2.41, "bond_order": 0.8, "charge": 0.34}, {"atoms": "Si2–O1", "group": "OH", "length_ang": 1.748, "bond_order": 0.59, "charge": -0.83, "hydrogen_bonds_accepted": 2, "angle_from_the_leaving_atom": 134}, {"atoms": "Si2–Si3", "group": "SiH₃", "length_ang": 2.351, "bond_order": 0.94, "charge": 0.31, "angle_from_the_leaving_atom": 113}, {"atoms": "Si2–O5", "group": "O(O)", "length_ang": 1.795, "bond_order": 0.49, "charge": -0.55, "hydrogen_bonds_accepted": 0, "angle_from_the_leaving_atom": 76}, {"atoms": "Si2–H15", "group": "H", "length_ang": 1.54, "bond_order": 0.77, "charge": -0.26, "angle_from_the_leaving_atom": 88}], "other_changing_bonds": [{"atoms": "Si4–O5", "length_ang": 2.635, "bond_order": 0.11}, {"atoms": "O5–O6", "length_ang": 1.547, "bond_order": 0.82}, {"atoms": "O12–H26", "length_ang": 1.021, "bond_order": 0.66}]}, {"point": "the products' complex", "molecules": "Si₃H₈O₂ + C₂H₄O₂ + HF + 3 H₂O", "free_energy_at_25_C_kJ_per_mol": {"ωB97M-V": -515.1, "PBE0-D3(BJ)": -493.9, "r²SCAN-D4": -499.8, "LC-ωPBE-D3(BJ)": -508.7, "ωB97M-V in C-PCM": -515.9}, "energy_without_thermal_terms_by_ωB97M-V_kJ_per_mol": -580.4, "centre": "Si2", "centre's_charge": 1.22, "centre's_neighbours": [{"atoms": "Si2–Si4", "group": "SiH₃(O), which leaves", "length_ang": 3.163, "bond_order": 0, "charge": 1.02}, {"atoms": "Si2–O1", "group": "OH", "length_ang": 1.653, "bond_order": 0.76, "charge": -0.89, "hydrogen_bonds_accepted": 1}, {"atoms": "Si2–Si3", "group": "SiH₃", "length_ang": 2.345, "bond_order": 0.95, "charge": 0.34}, {"atoms": "Si2–O5", "group": "O(Si)", "length_ang": 1.642, "bond_order": 0.73, "charge": -1.01, "hydrogen_bonds_accepted": 0}, {"atoms": "Si2–H15", "group": "H", "length_ang": 1.488, "bond_order": 0.86, "charge": -0.2}]}], "barrier": {"at_25_C_kJ_per_mol": {"ωB97M-V": 81.9, "PBE0-D3(BJ)": 71.4, "r²SCAN-D4": 52.6, "LC-ωPBE-D3(BJ)": 93.3, "ωB97M-V in C-PCM": 85.9}, "range_over_the_methods_kJ_per_mol": 40.7, "that_range_as_percent_of_ωB97M-V's_barrier": 50, "by_ωB97M-V_it_runs": "from the separate reactants to saddle 2", "its_parts_by_ωB97M-V_kJ_per_mol": {"energy_in_a_vacuum": 14.8, "the_continuum": 7.2, "zero_point_energy": 2.2, "thermal_enthalpy": -3.2, "minus_T_times_entropy": 60.9}, "the_same_rise_by_the_structures'_B3LYP-D4_kJ_per_mol": 73.8}, "rates": [{"celsius": 25, "barrier_by_ωB97M-V_kJ_per_mol": 81.9, "log10_of_the_rate_per_second_with_1_mol_per_L_of_etchant_with_its_parts_together": {"ωB97M-V": -1.6, "PBE0-D3(BJ)": 0.3, "r²SCAN-D4": 3.6, "LC-ωPBE-D3(BJ)": -3.6, "ωB97M-V in C-PCM": -2.3}}, {"celsius": 80, "barrier_by_ωB97M-V_kJ_per_mol": 93.5, "log10_of_the_rate_per_second_with_1_mol_per_L_of_etchant_with_its_parts_together": {"ωB97M-V": -1.0, "PBE0-D3(BJ)": 0.6, "r²SCAN-D4": 3.5, "LC-ωPBE-D3(BJ)": -2.6, "ωB97M-V in C-PCM": -1.6}}], "net_reaction": {"about": "That bond's reaction with the neutral reagent, between separate molecules in the continuum with no explicit water, each at 1 mol/L but for water, which is pure. The path's own products may differ from these, as by taking up water. Against eight measured equilibria, ωB97M-V's net reactions are 28 kJ/mol (109%) too favourable for the four in which HF replaces a borate's OH, and 6 (47%) off on average for the rest.", "smiles": "CC(=O)OO + O[SiH]([SiH3])[SiH3] >> CC(=O)O + O[SiH]([SiH3])O[SiH3]", "free_energy_at_25_C_kJ_per_mol": {"ωB97M-V": -530.8, "PBE0-D3(BJ)": -501.0, "r²SCAN-D4": -508.2, "LC-ωPBE-D3(BJ)": -520.6, "CCSD(T)": -537.1, "ωB97M-V in C-PCM": -530.8}, "energy_without_thermal_terms_by_ωB97M-V_kJ_per_mol": -539.5}, "other_saddles_or_held_points": {"about": "These are the structures' own B3LYP-D4 energies, with no thermal terms, above the reactants' complex. None is on the paths above.", "list": [{"between": ["intermediate 1", "an adduct"], "is_a_saddle": true, "energy_kJ_per_mol": 44.0, "changing_bonds_ang": ["O–H 1.11", "F–H 1.26", "O–H 1.27", "O–H 1.15", "O–H 1.59"]}, {"between": ["the reactants' complex", "an adduct"], "is_a_saddle": true, "energy_kJ_per_mol": 44.8, "changing_bonds_ang": ["O–H 1.11", "Si–O 1.91", "O–H 1.55", "F–H 1.26", "O–H 1.27", "O–H 1.02", "O–H 1.16", "O–H 1.58"]}, {"between": ["the products' complex", "an adduct"], "is_a_saddle": true, "energy_kJ_per_mol": 66.5, "changing_bonds_ang": ["O–Si 2.00", "O–H 1.02", "Si–Si 2.45", "Si–O 2.41", "O–O 1.67", "O–H 1.55"]}, {"between": ["the reactants' complex", "the products' complex"], "is_a_saddle": true, "energy_kJ_per_mol": 77.6, "changing_bonds_ang": ["Si–Si 2.42", "Si–O 1.89", "Si–O 2.65", "O–O 1.57", "O–H 1.45", "F–H 1.00"]}]}, "starts_in_the_search": 7457, "series": ["Si(SiH₃)–SiH₃, with H or OH on the centre, in which what changes is the number of OH groups on the centre", "SiH(SiH₃)(OH)–SiH₃ with each etchant"], "structures_ang": {"the separate cluster": ["O -0.884 -1.201 -1.616", "Si -0.354 0.138 -0.758", "Si -1.498 0.364 1.288", "Si 1.972 0.069 -0.392", "H -0.777 -2.074 -1.207", "H -0.682 1.289 -1.640", "H -1.045 1.600 1.982", "H -2.969 0.446 1.080", "H -1.213 -0.800 2.169", "H 2.719 -0.046 -1.674", "H 2.406 1.311 0.303", "H 2.326 -1.096 0.463"], "the reactants' complex": ["O -0.448 -1.313 -1.276", "Si 1.168 -1.578 -1.641", "Si 2.266 0.418 -2.234", "Si 2.288 -2.608 0.156", "O -1.204 -1.353 1.382", "O -0.383 -0.744 2.381", "C 0.210 0.405 1.965", "C 1.133 0.933 3.018", "O 0.002 0.888 0.875", "F -3.879 0.814 -0.971", "O -0.461 2.877 -1.027", "O -1.833 0.855 -2.166", "O -3.419 -0.046 1.529", "H -0.681 -1.246 -0.320", "H 1.181 -2.483 -2.822", "H 2.474 1.294 -1.053", "H 1.496 1.177 -3.256", "H 3.598 0.077 -2.805", "H 2.393 -1.671 1.304", "H 1.584 -3.837 0.609", "H 3.662 -2.974 -0.281", "H -2.096 -0.854 1.465", "H 1.001 0.420 3.978", "H 2.165 0.784 2.662", "H 0.959 2.013 3.128", "H -2.954 0.833 -1.514", "H -0.105 2.353 -0.282", "H 0.316 3.216 -1.498", "H -1.302 1.627 -1.826", "H -1.319 0.048 -1.902", "H -4.171 -0.593 1.804", "H -3.640 0.269 0.619"], "saddle 1": ["O -0.673 0.749 2.770", "Si -0.185 0.684 1.022", "Si 1.256 -1.177 1.154", "Si 0.742 2.841 0.927", "O -0.007 0.639 -1.052", "O 1.353 0.496 -1.481", "C 1.700 1.367 -2.455", "C 3.151 1.212 -2.799", "O 0.929 2.163 -2.948", "F -2.190 -0.888 3.578", "O -1.875 -2.955 -0.541", "O -1.182 -1.173 -2.196", "O -3.436 -2.035 1.451", "H 0.025 0.926 3.421", "H -1.591 0.481 0.602", "H 0.969 -1.959 2.388", "H 2.679 -0.747 1.235", "H 1.127 -2.098 -0.006", "H 1.906 2.929 0.009", "H 1.195 3.285 2.275", "H -0.280 3.817 0.455", "H -0.661 -0.347 -1.677", "H 3.262 1.231 -3.892", "H 3.577 0.290 -2.384", "H 3.688 2.079 -2.382", "H -1.503 -0.156 3.241", "H -2.407 -2.599 0.223", "H -1.098 -3.382 -0.149", "H -1.989 -0.819 -2.610", "H -1.472 -1.893 -1.500", "H -4.026 -1.349 1.104", "H -2.983 -1.613 2.216"], "intermediate 1": ["O -1.121 1.033 2.922", "Si -0.530 0.975 1.157", "Si 1.039 -0.763 1.507", "Si 0.351 3.150 1.100", "O -0.405 0.769 -0.789", "O 0.943 0.602 -1.259", "C 1.254 1.419 -2.288", "C 2.681 1.213 -2.705", "O 0.475 2.208 -2.779", "F -2.422 -0.914 3.198", "O 0.249 -3.003 -2.179", "O -1.609 -1.428 -1.334", "O -2.535 -2.358 0.891", "H -0.459 1.139 3.624", "H -1.948 0.747 0.781", "H 0.895 -1.343 2.871", "H 2.431 -0.243 1.408", "H 0.913 -1.877 0.529", "H 1.451 3.276 0.108", "H 0.891 3.547 2.430", "H -0.703 4.137 0.732", "H -1.132 -0.531 -1.155", "H 2.716 1.106 -3.799", "H 3.132 0.338 -2.221", "H 3.248 2.117 -2.431", "H -1.819 0.000 3.134", "H -0.051 -3.903 -2.387", "H 0.908 -3.113 -1.474", "H -1.984 -1.775 -0.444", "H -0.896 -2.085 -1.658", "H -2.504 -1.807 1.709", "H -3.461 -2.632 0.800"], "saddle 2": ["O -1.790 0.502 -0.170", "Si -0.674 1.210 -1.313", "Si 0.626 2.912 -0.343", "Si -0.004 0.672 -3.564", "O 0.417 -0.201 -1.114", "O 0.621 -0.698 0.337", "C 1.880 -0.932 0.651", "C 2.959 -0.734 -0.360", "O 2.089 -1.319 1.810", "F -1.629 -3.049 2.026", "O -1.123 0.807 2.480", "O -0.096 -1.373 3.221", "O -2.199 -2.124 -0.079", "H -2.661 0.928 -0.207", "H -1.789 2.090 -1.907", "H 1.807 2.415 0.419", "H -0.166 3.761 0.594", "H 1.146 3.825 -1.403", "H 1.319 0.056 -3.868", "H -0.055 1.965 -4.313", "H -1.038 -0.209 -4.187", "H -0.677 -2.080 2.803", "H 2.751 -1.343 -1.252", "H 3.924 -1.010 0.079", "H 2.971 0.318 -0.681", "H 0.790 -1.392 2.714", "H -1.935 1.057 2.948", "H -1.383 0.688 1.531", "H -0.542 -0.462 2.965", "H -2.019 -1.138 -0.111", "H -1.646 -2.517 -0.774", "H -1.874 -2.627 1.065"], "the products' complex": ["O -2.023 0.701 -0.243", "Si -1.112 1.350 -1.461", "Si -0.219 3.379 -0.696", "Si 0.639 -0.983 -2.681", "O 0.122 0.340 -1.850", "O 1.446 0.546 1.784", "C 2.008 -0.072 0.880", "C 3.192 0.474 0.139", "O 1.608 -1.254 0.458", "F -1.841 -1.161 3.430", "O -2.554 -1.886 -0.331", "O -0.526 -2.450 1.464", "O -1.180 0.826 2.318", "H -2.290 -0.265 -0.323", "H -1.960 1.510 -2.673", "H 0.708 3.152 0.441", "H -1.302 4.297 -0.257", "H 0.533 4.032 -1.801", "H 0.127 -2.224 -2.055", "H 2.118 -0.987 -2.689", "H 0.137 -0.907 -4.077", "H -0.969 -2.101 2.272", "H 3.862 -0.329 -0.194", "H 3.727 1.201 0.762", "H 2.812 0.995 -0.757", "H -0.305 -3.375 1.658", "H -1.819 -2.205 0.245", "H -2.383 -2.275 -1.202", "H 0.788 -1.600 0.929", "H -0.208 0.701 2.164", "H -1.567 0.816 1.403", "H -1.572 -0.247 2.945"]}, "run_times": ["search by a learned potential (OrbMol-v2) plus a model of solvation (32 atoms): 875 s on 32 vCPUs (AMD EPYC).", "convergence of saddles, with the descents to their ends, by B3LYP-D4 in C-PCM water, in PySCF, 5 runs (32 atoms): 1,156 to 3,328 s each on 16 vCPUs (AMD EPYC).", "relaxation of the lowest candidates by B3LYP-D4 in C-PCM water, in PySCF, 3 runs (32 atoms): 527 to 750 s each on 16 vCPUs (AMD EPYC, Intel Xeon).", "vibrations by B3LYP-D4 in C-PCM water, in PySCF, 5 runs (32 atoms): 793 to 1,046 s each on 32 vCPUs (AMD EPYC, Intel Xeon).", "def2-TZVPD single points in PySCF, in four functionals in SMD water, and in ωB97M-V also in C-PCM and a vacuum, 7 runs (32 atoms): 843 to 1,155 s each on 8 vCPUs (AMD EPYC, Intel Xeon).", "search by a learned potential (OrbMol-v2) plus a model of solvation, 3 runs (12 to 20 atoms): 17 to 1,059 s each on 16 vCPUs (AMD EPYC).", "relaxation of the lowest candidates by B3LYP-D4 in C-PCM water, in PySCF, 5 runs (8 to 20 atoms): 30 to 468 s each on 4 vCPUs (AMD EPYC).", "vibrations by B3LYP-D4 in C-PCM water, in PySCF, 4 runs (8 to 13 atoms): 50 to 256 s each on 4 vCPUs (AMD EPYC).", "vibrations by B3LYP-D4 in C-PCM water, in PySCF (20 atoms): 291 s on 16 vCPUs (AMD EPYC).", "search by a learned potential (OrbMol-v2) plus a model of solvation, 2 runs (8 to 9 atoms): 22 to 279 s each on 4 vCPUs (AMD EPYC).", "def2-TZVPD single points in PySCF, in four functionals in SMD water, and in ωB97M-V also in C-PCM and a vacuum, 5 runs (8 to 20 atoms): 44 to 372 s each on 4 vCPUs (AMD EPYC)."]}